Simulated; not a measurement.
{"formula": "Tl3ICl2", "space_group": "Immm", "property": "electric field gradients and quadrupole couplings", "method": {"name": "r²SCAN+rVV10", "program": "dft", "known_error": "In our tests on 74 crystals, 83 quadrupole couplings of various elements lay typically 10% from the measured ones, and within 25% four times in five, though small ones can be far off."}, "notes": ["The gradients are for atoms at rest. Vzz is the tensor's principal value of largest size. A coupling is the size of eQVzz/h, for the isotope's tabulated quadrupole moment Q (Stone, IAEA, INDC(NDS)-0833, 2021). A site's number counts its element's sites in the structure's order.", "Spin–orbit coupling is left out, which can move the gradients at and beside Tl and I. In our tests it moved some heavy elements' by next to nothing, and Bi's in Bi₂Se₃ by over half.", "We haven't compared a gradient at Tl1 and Tl2 with measurement, so the known error doesn't cover it.", "The remaining notes are on the crystal's structure and ground state.", "Without spin–orbit coupling, the gap in r²SCAN+rVV10 of a halide of Tl or Pb is typically about 10% too narrow.", "With spin–orbit coupling a gap in r²SCAN+rVV10 is usually too narrow, so it needn't be nearer the real one than the gap without."], "structure": {"cell": {"a": 4.66, "b": 6.638, "c": 13.762}, "sites": [["Tl", "2a", 0, 0, 0], ["Tl", "4i", 0, 0, 0.3137], ["I", "2d", 0.5, 0, 0.5], ["Cl", "4j", 0.5, 0, 0.1609]], "relaxed_in": "r²SCAN+rVV10", "starting_structure": "a calculated one from the Alexandria database"}, "values": {"sites": {"Tl1": {"Vzz_1e21_V_per_m2": -12.1, "asymmetry": 0.19}, "Tl2": {"Vzz_1e21_V_per_m2": 8.46, "asymmetry": 0.02}, "I": {"Vzz_1e21_V_per_m2": 3.52, "asymmetry": 0.69, "isotope": "127I", "quadrupole_coupling_size_MHz": 58.6, "highest_NQR_line_MHz": 16.3}, "Cl": {"Vzz_1e21_V_per_m2": 0.57, "asymmetry": 0.74, "Vzz_axis": "along a", "isotope": "35Cl", "quadrupole_coupling_size_MHz": 1.13, "highest_NQR_line_MHz": 0.613}}}, "ground_state": {"method": "r²SCAN+rVV10", "program": "dft", "energy_above_hull_meV_per_atom": 52, "magnetic_order": "none"}, "notes_on_the_results": {"notes": ["By Löwdin's projections, Cl's p orbital along the axis of Vzz holds 1.80 electrons, and the two across it 1.82 each on average. These counts move charge from anions to cations, so they compare only between sites with like neighbours, and to about 0.03 electron. In our tests an imbalance of under 0.2 electron followed the gradient poorly."]}, "run_times": {"this_property": ["r²SCAN+rVV10 single point with electric field gradients (6 atoms, 200 k-points): 16 s on 4 vCPUs (Intel Xeon).", "r²SCAN+rVV10 single point (6 atoms, 200 k-points): 19 s on 4 vCPUs (Intel Xeon).", "Together these used 2.3 vCPU-minutes."]}}